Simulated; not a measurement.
{"formula": "EuO", "space_group": "Fm-3m", "property": "relaxed structure and ground state", "method": {"name": "PBE", "program": "dft", "in_general": "The crystal is relaxed with density functional theory in a plane-wave PAW code, using PBE, a GGA functional, with spin. DFT starts from a learned potential's guess (PET-MAD or PET-OMat) where that lies near the starting structure, and from the starting structure too where the guess goes far. A few collinear magnetic orders are tried wherever a moment survives, and the relaxation keeps the starting symmetry unless such an order lowers it. All this is at 0 K, for perfectly ordered crystals, without zero-point energy, spin–orbit coupling, a Hubbard U or long-range dispersion forces.", "caveats": ["The ground state's runs didn't search the filling of the open d or f shell, so a state of lower energy, perhaps with a gap, may have been missed."]}, "caution": "Some of these results are doubtful; see the notes after them.", "structure": {"cell": {"a": 5.062}, "sites": [["Eu", "4a", 0, 0, 0], ["O", "4b", 0.5, 0.5, 0.5]], "relaxed_in": "PBE", "starting_structure": "a measured one from the Crystallography Open Database", "before_relaxation": {"space_group": "Fm-3m", "cell": {"a": 5.144}, "sites": [["Eu", "4a", 0, 0, 0], ["O", "4b", 0.5, 0.5, 0.5]]}}, "values": {"volume_Å3_per_atom": 16.22, "density_g_per_cm3": 8.6, "formation_energy_eV_per_atom": -2.785, "band_gap_eV": 0.0, "magnetic_order": "ferromagnetic", "net_spin_moment_μB_per_formula_unit": 6.96, "largest_atomic_spin_moment_μB": 6.58}, "measured": ["Measured at an unlisted temperature: a = 5.144 Å (Wyckoff, Crystal Structures, volume 1, 1963; COD 9008633). The relaxed volume is 4.7% smaller."], "notes_on_the_results": {"notes": ["Relaxed EuO: space group Fm-3m, 2 atoms in the primitive cell, 16.22 Å³ per atom, 8.60 g/cm³", "Neighbours: Eu has 6 O at 2.53 Å [EuO₆ octahedron]. O has 6 Eu at 2.53 Å. The shortest Eu–Eu distance is 3.58 Å.", "Formation energy: −2.785 eV per atom, from bcc Eu (space group Im-3m, antiferromagnetic in PBE) and O₂ molecules.", "Magnetism: ferromagnetic, with a net moment of 6.96 μB per formula unit (μ₀M = 2.500 T). The pairs that O bridges at over 140° are Eu–O–Eu at 5.06 Å (180°). The moments within atomic spheres, whose radii are about 0.4 of each atom's shortest bond and so grow with it, are Eu 6.58, O −0.08 μB.", "This is the lowest state found from six collinear starts. On the structure relaxed from parallel spins, rougher runs with fewer k-points give the states these energies in meV per Eu, by the share of Eu–Eu pairs that are opposed: parallel, 0; 1/4 at 3.58 Å and half at 5.06 Å, +13.4; 1/3 at 3.58 Å and 1/3 at 5.06 Å, +18.5; 2/3 at 3.58 Å and none at 5.06 Å, +38; half at 3.58 Å and all at 5.06 Å, +47. With each relaxed and with the full k-points, the best other state lies 12.7 meV per Eu higher. The best other state turns over less often than the simplest orders do, as with two layers up and two down, or unevenly, as with one spin in four. The lowest of those simplest orders lies at +36 meV per Eu with the full k-points. The list leaves out further states, from +49 up.", "Band gap (PBE): none, as the valence and conduction bands overlap, by at least 0.41 eV. The density of states at the Fermi level, averaged over about 0.1 eV, is 0.62 per eV per atom. Its spin polarisation is 83%, in favour of the majority spin. But PBE puts europium's filled 4f states too high, which often closes a gap, and makes what is said of the two spins unreliable. The electrons here nearly fill whole bands, so the real crystal may well be a semiconductor."], "on_the_method": {"caveats": ["The density of states at the Fermi level, averaged over about 0.1 eV, is 0.62 per eV per atom. Its spin polarisation is 83%, in favour of the majority spin. But PBE puts europium's filled 4f states too high, which often closes a gap, and makes what is said of the two spins unreliable."]}}, "run_times": {"this_calculation": ["PBE single point, 7 runs (spin-polarised): from 1 s (2 atoms, 7×7×7 k-mesh) to 14 s (8 atoms, 128 k-points, light settings) on 4 vCPUs (Intel Xeon), summing to 38 s.", "PBE single point (8 atoms, 2,000 k-points, spin-polarised): 55 s on 16 vCPUs (Intel Xeon).", "PBE relaxation, 4 runs (spin-polarised): from 14 s (2 atoms, 19×19×19 k-mesh, 3 steps) to 26 s (4 atoms, 576 k-points, 5 steps) on 4 vCPUs (Intel Xeon), summing to 81 s.", "PBE relaxation, 2 runs (spin-polarised): 27 s (8 atoms, 432 k-points, 6 steps) and 53 s (4 atoms, 3,042 k-points, 4 steps) on 16 vCPUs (Intel Xeon).", "PBE single point with band energies (2 atoms, 20×20×20 k-mesh, bands at 199 k-points, spin-polarised): 13 s on 4 vCPUs (Intel Xeon).", "Together these used 45 vCPU-minutes."]}}